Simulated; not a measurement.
{"formula": "BaAl2Si2", "space_group": "Cmcm", "property": "surface energy and work function", "of": {"face": "(1 0 0)", "termination": "BaAl2Si2, with BaAl2Si2 at 2.16 Å beneath it as cut"}, "method": {"name": "r²SCAN on a slab", "program": "dft", "known_error": "In our r²SCAN tests, work functions were 0.2 eV too low on average and up to 0.7 (37 faces of 16 crystals), and five elements' mean surface energies within 21% of measurement; compounds' are untested."}, "notes": ["The surface stress is rough: in our test on one face of a metal, it went from 0.8 to 1.9 N/m with the mesh and the thickness.", "The cut breaks 14.4 Ba–Al (3.65 to 3.82 Å), 7.2 Al–Si (2.54 Å) and 7.2 Ba–Si (3.38 Å) bonds per nm², for the two new faces together.", "The slab is bare and stoichiometric. A learned potential (PET-OMat) chose its cut and starting positions, from which r²SCAN relaxed it. A reconstruction may have been missed, and no other thickness was tried.", "The remaining notes are on the crystal's structure and ground state.", "A real form can lie above another if it is made at high pressure or temperature. DFT can also misrank two forms, as r²SCAN puts rutile above anatase, and hcp Co above bcc."], "values": {"surface_energy_J_per_m2": 0.82, "work_function_eV": 3.37, "tensile_surface_stress_averaged_over_directions_N_per_m": 0.7, "outer_atoms_move_out_from_slab_middle_A": {"Ba": 0.12, "Al": -0.12, "Si": -0.02}}, "structure": {"cell": {"a": 4.323, "b": 10.796, "c": 10.269}, "sites": [["Ba", "4c", 0, 0.0854, 0.25], ["Al", "8f", 0, 0.3783, 0.0338], ["Si", "8f", 0, 0.2005, 0.6331]], "relaxed_in": "r²SCAN", "starting_structure": "a calculated one from the Materials Project", "slab": {"atoms": 50, "thickness_A": 10.8, "surface_cell": {"a": 10.27, "b": 10.8, "gamma": 90.0}}}, "ground_state": {"method": "r²SCAN", "program": "dft", "energy_above_hull_meV_per_atom": 64, "magnetic_order": "none"}, "notes_on_the_results": {"notes": ["The remaining notes are on the crystal's structure and ground state.", "The crystal lies 64 meV per atom above another structure of this formula, a measured one (COD 4308097) in space group Pnma."]}, "run_times": {"this_property": ["The learned potential PET-OMat, first guess at the structure, which DFT may not use (10 atoms): 10 s on 4 vCPUs (AMD EPYC).", "The learned potential PET-OMat, screening and relaxations of candidate slabs, 3 runs (at most 112 atoms): from 36 s (1 face) to 4.0 min (14 faces) on 16 vCPUs (AMD EPYC), summing to 5.2 min.", "r²SCAN relaxation in a fixed cell, 4 runs (cell with vacuum): from 30 s (30 atoms, 36 k-points, 6 steps) to 71 s (40 atoms, 35 k-points, 6 steps) on 16 vCPUs, summing to 3.2 min.", "r²SCAN single point, 8 runs: from 11 s (10 atoms, 1,080 k-points) to 2.2 min (50 atoms, 36 k-points, cell with vacuum) on 16 vCPUs (Intel Xeon), summing to 7.1 min.", "Together these used 4.1 vCPU-hours.", "These runs were for 4 cuts of its faces together."]}}